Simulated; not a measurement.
{"formula": "Co2RhSe4", "space_group": "P-1", "property": "relaxed structure and formation energy", "method": {"name": "r²SCAN", "program": "dft", "known_error": "On magnetic metals in our tests, it missed measured formation enthalpies by 0.08 eV per atom and volumes by 2% on average. Its competing phases and elements may have used any of our builds. Put on one zero, their energies agreed within 0.13 meV per atom in nine of ten, but about one magnetic run in fifty ended in another state."}, "notes": ["A learned potential took the relaxation's first steps, and DFT finished it. No distortion of lower symmetry was looked for, except any that an order of spins or orbitals brings, so the crystal may be unstable against one.", "The hull is built from a list of measured and predicted phases of these elements, in the same method. Most of those were relaxed by a learned potential and then loosely by DFT, which in a few left the potential's cell as it was.", "In our tests the cohesive energies of 22 transition metals missed by 0.4 eV per atom on average, and a compound carries its elements' errors in proportion.", "The states at the Fermi level are averaged over about 0.1 eV.", "A label such as Se1 counts that element's sites, in the structure's order.", "The formation energy is relative to ferromagnetic fcc Co (lower in r²SCAN than its usual form), fcc Rh and trigonal Se.", "Our list of phases has no other structure of this formula, so none was compared.", "Without a U, r²SCAN can turn an insulating sulfide or selenide with moments into a metal, as r²SCAN did GaV₄S₈ in our tests, though most such metals had no gap in HSE06 either.", "r²SCAN can give a metal moments that are too large, or that the real one lacks, and can choose the wrong order."], "structure": {"cell": {"a": 3.82, "b": 5.992, "c": 6.03, "alpha": 66.06, "beta": 76.98, "gamma": 86.21}, "sites": [["Co", "2i", 0.3768, 0.3242, 0.4401], ["Rh", "1a", 0, 0, 0], ["Se", "2i", 0.0754, 0.4503, 0.7645], ["Se", "2i", 0.4044, 0.0279, 0.2637]], "relaxed_in": "r²SCAN", "before_relaxation": {"source": "a calculated one from the Alexandria database", "space_group": "P-1", "cell": {"a": 3.849, "b": 5.968, "c": 5.973, "alpha": 65.43, "beta": 76.43, "gamma": 87.09}, "sites": [["Co", "2i", 0.3748, 0.319, 0.4497], ["Rh", "1a", 0, 0, 0], ["Se", "2i", 0.0804, 0.4638, 0.7555], ["Se", "2i", 0.4025, 0.0332, 0.264]]}}, "values": {"formation_energy_eV_per_atom": -0.364, "energy_above_hull_meV_per_atom": 42, "cohesive_energy_eV_per_atom": 3.94, "band_gap_eV": 0.0, "states_at_fermi_level_per_eV_per_atom": 0.35, "unenhanced_sommerfeld_coefficient_mJ_per_K2_per_mol_of_atoms": 0.81, "density_g_per_cm3": 7.25, "volume_Å3_per_atom": 17.55, "magnetic_order": "antiferromagnetic", "kind_of_order_is_decided_in_this_method": true, "net_moment_μB_per_formula_unit": 0.0, "dimensions_of_bonding": 3, "is_polar": false, "nearest_neighbours_Å": {"Co–Se": 2.36, "Rh–Se": 2.49}, "neighbours": {"Co": "5 Se at 2.36 to 2.41 Å and 1 Co at 2.77 Å", "Rh": "6 Se (2 at 2.49, 2 at 2.50 and 2 at 2.51 Å) [RhSe₆ octahedron, angles 81 to 99°]", "Se1": "3 Co (1 at 2.36, 1 at 2.37 and 1 at 2.41 Å) and 1 Rh at 2.49 Å", "Se2": "2 Co at 2.39 and 2.40 Å and 2 Rh at 2.50 and 2.51 Å"}, "shortest_distances_of_other_pairs_Å": {"Co–Rh": 3.18, "Rh–Rh": 3.82}, "lowest_mixture_of_other_formulas": [{"formula": "Co3Se4", "space_group": "Fd-3m", "share_of_atoms": 0.5, "formation_energy_eV_per_atom": -0.339, "structure_is_from": "the Materials Project"}, {"formula": "CoRh2Se4", "space_group": "Fd-3m", "share_of_atoms": 0.5, "formation_energy_eV_per_atom": -0.474, "structure_is_from": "our own calculations"}], "energy_above_that_mixture_meV_per_atom": 42}, "notes_on_the_results": {"notes": ["Through its 5 Se, Co shares edges with 3 Co and 1 Rh, and corners with 2 Co (Co–Se–Co 108°) and 5 Rh. Through its 6 Se, Rh shares edges with 2 Co and 2 Rh, and corners with 10 Co."]}, "run_times": {"relaxation_and_ground_state": ["The learned potential PET-OMat, first guess at the structure, which DFT may not use (7 atoms): 9 s on 4 vCPUs (AMD EPYC).", "r²SCAN single point, 2 runs (7 atoms): 15 s (96 k-points, spin-polarised) and 22 s (360 k-points, light settings) on 4 vCPUs (AMD EPYC).", "r²SCAN single point, 27 runs (spin-polarised): from 12 s (7 atoms, 360 k-points, light settings) to 42 s (14 atoms, 416 k-points) on 16 vCPUs (AMD EPYC), summing to 11 min.", "r²SCAN relaxation, 2 runs (spin-polarised): 35 s (14 atoms, 180 k-points, 6 steps) and 43 s (7 atoms, 360 k-points, 8 steps) on 16 vCPUs (AMD EPYC).", "r²SCAN single point with band energies (14 atoms, 416 k-points, bands at 508 k-points, spin-polarised): 94 s on 16 vCPUs (AMD EPYC).", "Together these used 3.9 vCPU-hours."]}}